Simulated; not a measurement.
{"formula": "Ta4Sn", "space_group": "C2/m", "property": "Mössbauer parameters", "of": {"nucleus": "119Sn"}, "method": {"name": "r²SCAN", "program": "dft", "known_error": "In our tests its isomer shifts missed 27 measured ones by 0.12 mm/s on average, and its splittings were typically a quarter off, and too large for tin(II)."}, "notes": ["The parameters are for atoms at rest. Velocities are for the γ ray of 23.87 keV. The splitting has the sign of eQVzz, for the excited level's tabulated quadrupole moment Q of −132 mb (Stone, IAEA, INDC(NDS)-0833, 2021).", "The isomer shift is against CaSnO₃ or SnO₂, from the density at the nucleus by a straight line that is fitted to the measured shifts of 27 sites. How well it ranks similar crystals hasn't been tested.", "Spin–orbit coupling is left out, which can move the gradients at and beside Ta and Sn. In our tests it moved some heavy elements' by next to nothing, and Bi's in Bi₂Se₃ by over half.", "The remaining notes are on the crystal's structure and ground state.", "r²SCAN puts grey tin, the reference for Sn, about 0.1 eV per atom too far below white tin, the metal (against the real difference in Mehl et al., arXiv:2010.07168). So a metal's formation energy can be about 0.1 eV too high for each Sn atom, as our fit to measured intermetallics also finds, with a wide scatter. That changes its energy above the hull only where elemental Sn is a competing phase."], "structure": {"cell": {"a": 13.611, "b": 4.742, "c": 2.933, "beta": 98.52}, "sites": [["Ta", "4i", 0.2052, 0, 0.8054], ["Ta", "4i", 0.3962, 0, 0.598], ["Sn", "2a", 0, 0, 0]], "relaxed_in": "r²SCAN", "starting_structure": "a calculated one from the Alexandria database"}, "values": {"sites": {"Sn": {"isomer_shift_mm_per_s": 1.54, "quadrupole_splitting_mm_per_s": -1.28, "Vzz_1e21_V_per_m2": 15.4, "asymmetry": 0.18, "Vzz_axis": "along c (towards a neighbouring Sn)"}}}, "ground_state": {"method": "r²SCAN", "program": "dft", "energy_above_hull_meV_per_atom": 127, "magnetic_order": "none"}, "notes_on_the_results": {"notes": ["By Löwdin's projections, Sn's valence shell holds 1.28 s and 2.98 p electrons, of which the p orbital along the axis of Vzz holds 0.85 electrons, and the two across it 1.06 each on average. These counts move charge from anions to cations, so they compare only between sites with like neighbours, and to about 0.03 electron. In our tests such counts followed large changes of a gradient, but not always those of about 10%. In a few test crystals an s electron was worth about +3.6 mm/s of shift, and a p electron −0.4."]}, "run_times": {"this_property": ["r²SCAN single point with electric field gradients, 2 runs (5 atoms): 11 s (2,176 k-points) and 19 s (4,320 k-points) on 16 vCPUs (AMD EPYC).", "r²SCAN single point (5 atoms, 1,008 k-points): 28 s on 4 vCPUs (AMD EPYC).", "Together these used 9.9 vCPU-minutes."]}}